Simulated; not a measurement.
{"formula": "MnInF3", "space_group": "Pm-3m", "property": "Bader charges", "method": {"name": "r²SCAN+U (U = 1.7 eV on Mn), with Bader's analysis of the density", "program": "our DFT code", "known_error": "In our tests on over 100 crystals, our DFT code's and VASP's mean charges of an element differed by 0.01 e in the median, and by about 0.3 e at most, in perchlorates, where our DFT code's match a calculation with all the electrons."}, "notes": ["A Bader charge is not an oxidation state: in a salt it's usually smaller, and in an alloy it also counts how the atoms share the space.", "Our own script averages the atoms' charges, and gives any maximum of the density on a bond between two like atoms of a non-metal or metalloid to those atoms.", "The remaining notes are on the crystal's structure and ground state.", "In our tests on five chlorides and bromides, the gap in r²SCAN with a U was up to 1.5 eV too narrow. We have tested no fluoride, whose gap may be several eV too narrow.", "r²SCAN+U can choose the wrong magnetic order, or give one to a crystal that really has none."], "caution": "The crystal's structure or ground state is in some doubt; see the notes after the results.", "structure": {"cell": {"a": 4.24}, "sites": [["Mn", "1a", 0, 0, 0], ["In", "1b", 0.5, 0.5, 0.5], ["F", "3d", 0.5, 0, 0]], "relaxed_in": "r²SCAN+U (U = 1.7 eV on Mn)", "starting_structure": "a calculated one from the Materials Project"}, "values": {"mean_charges_e": {"Mn": 1.64, "In": 0.94, "F": -0.86}, "mean_basin_volumes_Å3": {"Mn": 9.6, "In": 24.9, "F": 13.9}}, "ground_state": {"method": "r²SCAN+U", "program": "our DFT code", "energy_above_hull_meV_per_atom": 60, "magnetic_order": "antiferromagnetic"}, "notes_on_the_results": {"notes": ["The remaining notes are on the crystal's structure and ground state.", "Another structure of this formula, one from the Materials Project in space group R3m, lies 7 meV per atom below the crystal."]}, "run_times": {"this_property": ["Our DFT code, r²SCAN+U single point with Bader charges (10 atoms, 6×6×6 k-mesh, spin-polarised): 19 s on 4 vCPUs (AMD EPYC)."]}}